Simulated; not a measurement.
{"formula": "C4H6ClLiO6", "space_group": "P-1", "property": "band gap", "method": {"name": "HSE06, without phonons or spin–orbit coupling, but for the values that name the coupling", "program": "dft"}, "notes": ["Coordinates of k are in the reciprocal axes of the conventional cell."], "values": {"band_gap_eV": 7.08, "gap_type": "indirect, but nearly direct", "valence_top_at": "zone-boundary point k = (0, 0.5, 0)", "conduction_bottom_at": "zone-boundary point k = (0.5, 0.5, 0.5)", "least_direct_gap_eV": 7.1, "least_direct_gap_at": "zone-boundary point k = (0.5, 0.5, 0.5)", "band_gap_with_spin_orbit_eV": 7.08}, "structure": {"cell": {"a": 4.95, "b": 7.868, "c": 9.58, "alpha": 88.69, "beta": 81.65, "gamma": 73.31}, "sites": [["Li", "2i", 0.0702, 0.1236, 0.4063], ["H", "2i", -0.0015, 0.2229, 0.0316], ["H", "2i", 0.0212, 0.4683, 0.8745], ["H", "2i", 0.1891, 0.3955, 0.6252], ["H", "2i", 0.3311, 0.0861, 0.9445], ["H", "2i", 0.3895, 0.3788, 0.8855], ["H", "2i", 0.4621, 0.209, 0.6644], ["C", "2i", 0.0572, 0.171, 0.706], ["C", "2i", 0.1394, 0.1927, 0.9319], ["C", "2i", 0.2039, 0.3504, 0.8544], ["C", "2i", 0.2441, 0.2903, 0.7007], ["O", "2i", 0.0108, 0.8781, 0.1643], ["O", "2i", 0.0303, 0.8844, 0.3926], ["O", "2i", 0.1848, 0.7171, 0.7022], ["O", "2i", 0.3371, 0.4606, 0.3497], ["O", "2i", 0.4485, 0.1468, 0.3584], ["O", "2i", 0.4919, 0.2879, 0.1383], ["Cl", "2i", 0.4806, 0.7026, 0.7151]], "relaxed_in": "r²SCAN+rVV10", "starting_structure": "a measured one from the Crystallography Open Database"}, "ground_state": {"method": "r²SCAN+rVV10", "program": "dft", "energy_above_hull_meV_per_atom": 595, "band_gap_eV": 5.7, "magnetic_order": "none"}, "notes_on_the_results": {"notes": ["Spin–orbit coupling doesn't change the gap in r²SCAN on this structure, and so is taken not to change HSE06's."], "on_the_method": {"known_error": "In our tests on 19 crystals other than halides to which it gave over 6 eV, HSE06 missed the measured gap, mostly an edge of absorption, by 0.65 eV on average, and was usually too narrow."}}, "run_times": {"this_property": ["HSE06 single point with band energies (36 atoms, 16 k-points, bands at 6 k-points): 33 s on 16 vCPUs (AMD EPYC).", "r²SCAN single point, 2 runs (36 atoms): 8 s (30 k-points) and 14 s (112 k-points) on 16 vCPUs (AMD EPYC).", "r²SCAN single point with band energies, 2 runs (36 atoms, 30 k-points): 14 s (bands at 69 k-points) and 17 s (bands at 116 k-points) on 16 vCPUs (AMD EPYC).", "r²SCAN+SOC single point with band energies (36 atoms, 30 k-points, with a search for the band edges over many further k-points): 19 s on 16 vCPUs (AMD EPYC).", "Together these used 28 vCPU-minutes.", "Of these, the runs added for a study of the band edges with spin–orbit coupling (methods run: r²SCAN, r²SCAN+SOC) used 19 vCPU-minutes.", "A calculation may also rest on runs that weren't added for it."]}}